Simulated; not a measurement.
{"material": "Fm-3m Al(100) on I4/mmm NbGa₃(001)", "family": "joints between two conductors", "design": {"substrate": "NbGa3", "film": "Al", "fit": 1}, "method": "One abrupt interface between two stoichiometric slabs in vacuum, at 0 K, with the film strained to the substrate. Indices are on the axes of each space group's standard setting. Each crystal was relaxed beforehand in r²SCAN+rVV10 in VASP. The learned potential PET-MAD ranked its faces and endings, and with D3 chose the arrangement, and but for magnetic metals and some other magnets set the film's thinning and inner displacements and each slab's far face, which DFT holds as they are. r²SCAN+rVV10 in our DFT code (PAW, 480 eV, dipole correction) relaxed up to 6 Å on each side of the interface, and the same atoms of each slab alone, for up to three pairs of endings. The values are those of the pair with the highest work of separation less the cost of its two cuts, which is the potential's less what the bare slabs gain in DFT.", "check_against_measurements": {"summary": "The works were compared with published values for 30 pairs. The 6 pairs of solid elements, whose values rest on estimated surface energies, were 0.27 J/m² off (root mean square), but the 24 of a metal on a carbide, nitride or boride, mostly measured as liquid drops and then raised by 28% (the median by which the solid metals' calculated surface energies exceed their liquids' measured surface tensions), were 1.3 J/m² too high on average, and their differences hardly beat predicting none (1.15 against 1.26 J/m²). The work functions of 41 faces, nearly all of elements, were 0.31 eV off, and 0.11 eV too low on average. Works between other compounds, and the distance, are unchecked. About a fifth of the library was added after this comparison: most of its magnets, ordered alloys and semimetals, every crystal of over 24 atoms, and those with Pr, Nd or a noble gas.", "properties": {"work of separation": {"bar": "missed, with an error in a change of 1.18 J/m², against a bar of 0.45 and 1.44 for predicting no change", "least_change_taken_as_resolved": "1.45 J/m²"}, "contact potential": {"bar": "missed, with an error in a change of 0.41 eV, against a bar of 0.30 and 0.82 for predicting no change", "least_change_taken_as_resolved": "0.45 eV"}}}, "warnings": ["Nothing tests how far the two crystals would react in time, or whether this interface could be grown. Other faces, endings or oxygen contents can give very different values."], "substrate": {"formula": "NbGa3", "space_group": "I4/mmm", "lattice_lengths_A": [3.779, 3.779, 8.69], "face": "(001)", "cells_in_the_ending": 1, "outer_planes_before_relaxing": "NbGa, Ga₂ at 2.2 Å", "on_the_relaxed_bare_face": "each element's outermost atom lies at a depth of 0.0 Å for Ga and 0.5 Å for Nb", "bare_work_function_eV": 4.38}, "film": {"formula": "Al", "space_group": "Fm-3m", "lattice_lengths_A": [3.978, 3.978, 3.978], "face": "(100)", "cells_in_the_ending": 1, "outer_planes_before_relaxing": "Al, Al at 2.0 Å", "note": "The lattice lengths are the unstrained crystal's, and the bare levels the strained film's.", "bare_work_function_eV": 4.38}, "fit": "9 cells of Al(100) on 5 of NbGa₃(001), with [01-1] along [120], in 71.4 Å² and 114 atoms; the film is strained by +0.1% and +0.1% in the plane and −0.1% along its normal", "values": {"work_of_separation_J_per_m2": 2.82, "shortest_distance_across_A": 2.58, "contact_potential_eV": 0.0}, "standard_errors": {}, "definitions": {"work_of_separation_J_per_m2": "The energy to part the interface into two relaxed slabs, with the film still strained.", "shortest_distance_across_A": "The shortest distance between an atom of the substrate and one of the film.", "contact_potential_eV": "The film's work function less the substrate's, on the bare faces that join."}, "search": ["the learned potential PET-MAD, with D3's dispersion, relaxed 32 placings of 2 pairs of endings, and has a work of separation of 3.28 J/m² for this one", "NbGa₃ ends, before relaxing and in one cell of its face, in NbGa, Ga₂ at 2.2 Å"], "other_endings": ["in the same DFT with NbGa₃ ending in Ga₂, NbGa at 2.2 Å, which ranks 0.84 J/m² behind: contact potential −0.28 eV and work of separation 1.98 J/m², with a bare work function of 4.66 eV for NbGa₃ and Al–Ga nearest across (its joined cell's furthest atom, of Al, moved 0.27 Å)"], "bonding": "shortest distance across 2.58 Å (Al–Ga, the film's atom first); contacts within 1.17 times their covalent radii and 0.7 Å of both atoms' shortest: Al–Ga 14.0 per nm² at 2.58–2.76 Å, Al–Nb 25.2 per nm² at 2.70–3.28 Å", "structure": {"cell_A": [[3.779, 7.558, 0.0], [-7.558, 3.779, 0.0], [0.0, 0.0, 38.4]], "symbols": "Ga Ga Nb Ga Ga Ga Nb Ga Ga Ga Nb Ga Ga Ga Nb Ga Ga Ga Nb Ga Ga Ga Nb Ga Ga Ga Nb Ga Ga Ga Nb Ga Ga Ga Nb Ga Ga Ga Nb Ga Ga Ga Nb Ga Ga Ga Nb Ga Ga Ga Nb Ga Ga Ga Nb Ga Ga Ga Nb Ga Al Al Al Al Al Al Al Al Al Al Al Al Al Al Al Al Al Al Al Al Al Al Al Al Al Al Al Al Al Al Al Al Al Al Al Al Al Al Al Al Al Al Al Al Al Al Al Al Al Al Al Al Al Al", "substrate_atoms": 60, "positions_from_the_learned_potential_A": [[-1.89, 7.56, 7.56], [0.0, 5.68, 7.57], [0.0, 7.56, 9.89], [-1.88, 5.67, 9.73], [0.0, 5.67, 11.99], [-1.89, 7.56, 11.99], [-1.88, 5.66, 14.18], [0.0, 7.56, 14.16], [-1.89, 7.55, 16.33], [-0.0, 5.67, 16.35], [-3.79, 3.74, 18.53], [-1.91, 5.67, 18.69], [-5.67, 3.78, 7.56], [-3.78, 1.9, 7.57], [-3.78, 3.78, 9.89], [-1.88, 9.45, 9.73], [-3.78, 1.89, 11.99], [-5.67, 3.78, 11.99], [-1.88, 9.45, 14.17], [-3.78, 3.78, 14.17], [-5.66, 3.78, 16.32], [-3.78, 1.89, 16.35], [-3.8, 7.51, 18.4], [-1.95, 9.41, 18.59], [1.89, 3.78, 7.56], [-3.78, 5.68, 7.57], [-3.78, 7.56, 9.89], [-5.66, 5.67, 9.73], [-3.78, 5.67, 11.99], [-5.67, 7.56, 11.99], [-5.67, 5.67, 14.18], [-3.77, 7.56, 14.15], [1.88, 3.78, 16.32], [-3.77, 5.66, 16.33], [0.02, 0.04, 18.4], [-5.67, 5.67, 18.57], [1.89, 7.56, 7.56], [-3.78, 9.45, 7.57], [-3.78, 11.33, 9.89], [1.9, 5.67, 9.73], [-3.78, 9.45, 11.99], [1.89, 7.56, 11.99], [1.89, 5.67, 14.17], [-0.0, 0.0, 14.15], [1.89, 7.57, 16.33], [-3.78, 9.45, 16.32], [0.01, 3.82, 18.53], [1.96, 5.7, 18.6], [-1.89, 3.78, 7.56], [0.0, 1.9, 7.57], [0.0, 3.78, 9.89], [-1.88, 1.89, 9.73], [0.0, 1.89, 11.99], [-1.89, 3.78, 11.99], [-1.89, 1.9, 14.18], [0.0, 3.78, 14.16], [-1.89, 3.78, 16.37], [-0.0, 1.91, 16.33], [0.0, 7.56, 18.48], [-1.86, 1.89, 18.68], [-3.75, 9.43, 30.84], [1.92, 5.03, 28.82], [-3.75, 9.44, 26.81], [1.94, 5.01, 24.79], [-3.74, 9.44, 22.61], [-5.5, 7.84, 20.6], [-6.27, 4.4, 30.84], [3.18, 7.55, 28.82], [-6.27, 4.4, 26.81], [3.16, 7.53, 24.8], [-6.36, 4.48, 22.92], [2.23, 7.42, 20.59], [-5.01, 6.91, 30.84], [0.66, 2.51, 28.82], [-5.01, 6.92, 26.81], [0.63, 2.51, 24.83], [-4.92, 6.86, 22.92], [0.2, 1.97, 20.62], [-1.23, 8.17, 30.84], [-3.12, 7.55, 28.82], [-1.23, 8.18, 26.81], [-3.1, 7.57, 24.8], [-1.17, 8.25, 22.92], [-2.27, 7.72, 20.62], [-3.75, 3.14, 30.84], [-1.86, 10.07, 28.82], [-3.75, 3.14, 26.81], [-1.88, 10.08, 24.79], [-3.82, 3.29, 22.78], [-5.84, 3.49, 20.59], [-2.49, 5.66, 30.84], [-4.38, 5.03, 28.82], [-2.49, 5.66, 26.81], [-4.36, 5.03, 24.83], [-2.32, 5.71, 22.71], [-3.97, 5.58, 20.62], [1.29, 6.91, 30.84], [-0.6, 6.29, 28.82], [1.29, 6.92, 26.81], [-0.61, 6.26, 24.82], [1.25, 6.81, 22.91], [-0.06, 5.88, 20.66], [-1.23, 1.88, 30.84], [0.66, 8.81, 28.82], [-1.23, 1.88, 26.81], [0.67, 8.83, 24.82], [-1.43, 1.83, 22.71], [0.05, 9.24, 20.64], [0.03, 4.4, 30.84], [-1.86, 3.77, 28.82], [0.03, 4.4, 26.81], [-1.87, 3.77, 24.76], [0.08, 4.23, 22.78], [-1.89, 3.77, 20.7]], "relaxed_positions_A": [[-1.89, 7.56, 7.56], [0.0, 5.68, 7.57], [0.0, 7.56, 9.89], [-1.88, 5.67, 9.73], [0.0, 5.67, 11.99], [-1.89, 7.56, 11.99], [-1.88, 5.66, 14.2], [0.0, 7.56, 14.16], [-1.89, 7.55, 16.37], [-0.0, 5.67, 16.39], [-3.79, 3.75, 18.59], [-1.92, 5.67, 18.8], [-5.67, 3.78, 7.56], [-3.78, 1.9, 7.57], [-3.78, 3.78, 9.89], [-1.88, 9.45, 9.73], [-3.78, 1.89, 11.99], [-5.67, 3.78, 11.99], [-1.88, 9.45, 14.19], [-3.77, 3.78, 14.17], [-5.66, 3.77, 16.36], [-3.77, 1.88, 16.39], [-3.79, 7.52, 18.45], [-1.93, 9.4, 18.66], [1.89, 3.78, 7.56], [-3.78, 5.68, 7.57], [-3.78, 7.56, 9.89], [-5.66, 5.67, 9.73], [-3.78, 5.67, 11.99], [-5.67, 7.56, 11.99], [-5.67, 5.67, 14.19], [-3.77, 7.56, 14.15], [1.89, 3.79, 16.36], [-3.77, 5.65, 16.37], [0.02, 0.04, 18.45], [-5.66, 5.67, 18.62], [1.89, 7.56, 7.56], [-3.78, 9.45, 7.57], [-3.78, 11.33, 9.89], [1.9, 5.67, 9.73], [-3.78, 9.45, 11.99], [1.89, 7.56, 11.99], [1.89, 5.66, 14.19], [0.0, -0.0, 14.15], [1.9, 7.56, 16.36], [-3.78, 9.45, 16.35], [0.02, 3.81, 18.59], [1.94, 5.71, 18.66], [-1.89, 3.78, 7.56], [0.0, 1.9, 7.57], [0.0, 3.78, 9.89], [-1.88, 1.89, 9.73], [0.0, 1.89, 11.99], [-1.89, 3.78, 11.99], [-1.89, 1.89, 14.2], [0.0, 3.78, 14.17], [-1.89, 3.78, 16.41], [-0.0, 1.9, 16.37], [0.01, 7.56, 18.52], [-1.86, 1.88, 18.79], [-3.76, 9.44, 30.85], [1.91, 5.03, 28.82], [-3.76, 9.44, 26.81], [1.93, 5.03, 24.84], [-3.76, 9.45, 22.71], [-5.43, 7.92, 20.7], [-6.28, 4.4, 30.85], [3.17, 7.55, 28.82], [-6.28, 4.4, 26.81], [3.16, 7.54, 24.83], [-6.36, 4.47, 22.99], [2.39, 7.37, 20.74], [-5.02, 6.92, 30.85], [0.65, 2.51, 28.82], [-5.02, 6.92, 26.81], [0.63, 2.52, 24.86], [-4.94, 6.87, 22.99], [0.26, 2.03, 20.74], [-1.24, 8.18, 30.85], [-3.13, 7.55, 28.82], [-1.24, 8.18, 26.81], [-3.12, 7.57, 24.83], [-1.17, 8.24, 22.99], [-2.39, 7.75, 20.75], [-3.76, 3.14, 30.85], [-1.87, 10.07, 28.82], [-3.76, 3.14, 26.81], [-1.89, 10.08, 24.83], [-3.84, 3.28, 22.85], [-5.9, 3.41, 20.7], [-2.5, 5.66, 30.85], [-4.39, 5.03, 28.82], [-2.5, 5.66, 26.81], [-4.37, 5.03, 24.86], [-2.34, 5.72, 22.79], [-4.03, 5.52, 20.75], [1.28, 6.92, 30.85], [-0.61, 6.29, 28.82], [1.28, 6.92, 26.81], [-0.63, 6.27, 24.86], [1.21, 6.86, 22.99], [-0.08, 5.97, 20.78], [-1.24, 1.88, 30.85], [0.65, 8.81, 28.82], [-1.24, 1.88, 26.81], [0.66, 8.84, 24.86], [-1.41, 1.83, 22.79], [0.08, 9.15, 20.77], [0.02, 4.4, 30.85], [-1.87, 3.77, 28.82], [0.02, 4.4, 26.81], [-1.87, 3.77, 24.79], [0.09, 4.26, 22.85], [-1.88, 3.78, 20.8]], "largest_force_eV_per_A": 0.028}, "run_times": ["structure search with the learned potential PET-MAD and D3 (114 atoms): 152 s on 16 vCPUs (AMD EPYC).", "r²SCAN+rVV10 relaxation of a slab in our DFT code, 5 runs (54 to 114 atoms): 58 to 151 s each on 16 vCPUs (AMD EPYC, Intel Xeon).", "r²SCAN+rVV10 single point of a slab in our DFT code, 5 runs (54 to 114 atoms): 14 to 132 s each on 16 vCPUs (AMD EPYC)."]}